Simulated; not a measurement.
{"formula": "Sr3TeSe2", "space_group": "Immm", "property": "spin–orbit splittings at the band edges", "method": {"name": "r²SCAN with spin–orbit coupling", "program": "dft", "known_error": "In our tests on 11 semiconductors with no atom heavier than tellurium, r²SCAN's split-off energies were typically 5% under the measured ones (in Carrier and Wei, arXiv:cond-mat/0403409), while its gaps are usually too narrow, and its spin splittings have had only one test against measurement (Sakano et al., arXiv:1205.3005)."}, "notes": ["The bands, and so the gap, were made self-consistent with spin–orbit coupling, with no atom moved.", "The crystal has an inversion, which with time reversal keeps every level twofold, so no band's spins are split.", "Coordinates of k are in the reciprocal axes of the conventional cell.", "The remaining notes are on the crystal's structure and ground state.", "The gap in r²SCAN+rVV10 is typically 20 to 30% too narrow, by our tests.", "With spin–orbit coupling a gap in r²SCAN+rVV10 is usually too narrow, so it needn't be nearer the real one than the gap without."], "caution": "The crystal's structure or ground state is in some doubt; see the notes after the results.", "structure": {"cell": {"a": 4.504, "b": 6.409, "c": 13.557}, "sites": [["Sr", "2a", 0, 0, 0], ["Sr", "4i", 0, 0, 0.3231], ["Te", "2d", 0.5, 0, 0.5], ["Se", "4j", 0.5, 0, 0.1651]], "relaxed_in": "r²SCAN+rVV10", "starting_structure": "a calculated one from the Alexandria database"}, "values": {"r²SCAN_gap_without_the_coupling_eV": 2.3, "r²SCAN_gap_with_the_coupling_eV": 2.14, "valence_top_at": "Γ", "conduction_bottom_at": "zone-boundary point k = (0.5, 0, 0.5)", "valence_split_off_energy_eV": 0.6, "valence_spin_splitting_meV": 0, "valence_spin_splitting_coefficient_α_eV_Å": 0, "conduction_spin_splitting_meV": 0, "conduction_spin_splitting_coefficient_α_eV_Å": 0}, "ground_state": {"method": "r²SCAN+rVV10", "program": "dft", "energy_above_hull_meV_per_atom": 22, "magnetic_order": "none"}, "notes_on_the_results": {"notes": ["Without the coupling, the valence edge at Γ has three levels within 166 meV. With it, the second pair of levels there lies 124 meV lower than the first, and the third 670 meV lower. That fits one threefold level which the crystal field has split, with a split-off energy of 596 meV, though the levels' orbitals weren't examined.", "Without the coupling, the conduction edge isn't a threefold level that lies clear of the other bands, so it gets no split-off energy.", "The remaining notes are on the crystal's structure and ground state.", "Another structure of this formula, one from OQMD in space group P-3m1, lies 7 meV per atom below the crystal."]}, "run_times": {"this_property": ["r²SCAN single point, 2 runs (6 atoms): 6 s (48 k-points) and 11 s (192 k-points) on 4 vCPUs (AMD EPYC).", "r²SCAN single point with band energies, 3 runs (6 atoms, 48 k-points): from 7 s (bands at 10 k-points) to 10 s (bands at 32 k-points) on 4 vCPUs (AMD EPYC), summing to 25 s.", "r²SCAN+SOC single point with band energies (6 atoms, 48 k-points, with a search for the band edges over many further k-points): 9 s on 16 vCPUs (AMD EPYC).", "Together these used 5.2 vCPU-minutes."]}}